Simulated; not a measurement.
{"series": "Rh(MeCp)(chd)* + O* → Rh(cyclo[CH2CHCHCHCHCH])(MeCp)* + OH* (MeCp is methylcyclopentadienyl, C6H7) (chd is 1,3-cyclohexadiene, C6H8), on the clean faces of conductors", "what_changes": "the face", "about": "These values are gathered from the members' own records, and the series may have further members that aren't given here. A pair of members is compared in the methods that have both. The methods disagree on it if two put it in opposite orders, each by more than any stated margin, and it's otherwise too close to tell if one is within that margin. Signs are counted likewise. A percentage is null where the mean size is within the margin. Agreement between methods doesn't show that they're right.", "quantities": [{"quantity": "the reaction's energy, in eV", "methods_and_checks": ["Plane-wave PAW DFT. rev-vdW-DF2 made the structures and vibrations, from starts that learned potentials proposed, and r²SCAN+rVV10, optB88-vdW and RPBE are single points on those structures. optB88-vdW is close kin to rev-vdW-DF2, so their agreement shows little, and RPBE has no dispersion, so it binds large fragments too weakly. A star marks what is adsorbed. Each fragment is alone in its cell on a clean face, where a film that grows is crowded and rough. Energies are electronic, with no zero-point energy unless they say so. Against 9 binding energies of H, O and small molecules on Ru, Rh and Ir, derived from measurements, the mean absolute error was 0.33 eV (29% of the mean size) in rev-vdW-DF2, 0.49 (43%) in r²SCAN+rVV10, 0.33 (29%) in optB88-vdW and 0.29 (25%) in RPBE. In rev-vdW-DF2, all of them were too strong. RPBE's error is mostly that of NH₃ and two alkanes, which it binds too weakly or not at all. In rev-vdW-DF2, 7 differences between them of over 0.2 eV (0.61 on average) were 25% off, and 100% had the right sign. So rev-vdW-DF2 missed our pass mark (0.2 eV and 25%, with differences under 50% off and 85% right in sign). Trends between faces are barely tested. No measured case had a halogen, a precursor or a large ligand, or was on Mo or a compound. In all 26 whole reactions that were checked against tabulated enthalpies (of metal halides, carbonyls and RuO₄), all four methods put the way from the gaseous precursor to the film too far uphill, by a mean 1.6 to 1.9 eV a molecule (47% to 57% of the mean size). Their spread doesn't show this error, and how it's shared among the steps is unknown."], "members": [{"member": "Rh(100)", "note": "Rh(MeCp)(chd)* is taken as it lands from the gas, with no full bond from its Rh to the slab. A form with one may be much lower, and may be the one in which it lands on another face. ", "rev-vdW-DF2": -3.08, "r²SCAN+rVV10": -3.39, "optB88-vdW": -3.02, "RPBE": -1.93}, {"member": "Rh(111)", "note": "Rh(MeCp)(chd)* is taken as it lands from the gas, with no full bond from its Rh to the slab. A form with one may be much lower, and may be the one in which it lands on another face. Rh(cyclo[CH2CHCHCHCHCH])(MeCp)* has a ring that lies on the slab, and holds its Rh by only one carbon, so it's well on the way to splitting.", "rev-vdW-DF2": -2.09, "r²SCAN+rVV10": -2.4, "optB88-vdW": -1.99, "RPBE": -0.61}, {"member": "Rh(211)", "note": "Rh(MeCp)(chd)* has a ring that lies on the slab, and holds its Rh by only one carbon, so it's well on the way to splitting. Rh(cyclo[CH2CHCHCHCHCH])(MeCp)* is 0.49 eV higher in rev-vdW-DF2 in the lowest pose found with no bond past the usual limit. Rh(cyclo[CH2CHCHCHCHCH])(MeCp)* has a ring that lies on the slab, and holds its Rh by only one carbon, so it's well on the way to splitting.", "rev-vdW-DF2": -2.05, "r²SCAN+rVV10": -2.18, "optB88-vdW": -2.02, "RPBE": -2.34}], "agreement": {"margin": 0.05, "all methods but RPBE": {"on_each_member's_sign": {"agree": 3, "disagree": 0}, "on_each_pair's_order": {"agree": 2, "disagree": 0, "too_close_to_tell": 1}}, "all methods": {"on_each_member's_sign": {"agree": 3, "disagree": 0}, "on_each_pair's_order": {"agree": 1, "disagree": 2}}, "r²SCAN+rVV10 against rev-vdW-DF2": {"on_each_member's_sign": {"agree": 3, "disagree": 0}, "on_each_pair's_order": {"agree": 2, "disagree": 0, "too_close_to_tell": 1}, "mean_difference": -0.25, "mean_absolute_difference_as_percent_of_the_mean_size": 10.4, "mean_absolute_difference_in_changes_between_members_as_percent_of_their_mean_size": 17.5}, "optB88-vdW against rev-vdW-DF2": {"on_each_member's_sign": {"agree": 3, "disagree": 0}, "on_each_pair's_order": {"agree": 2, "disagree": 0, "too_close_to_tell": 1}, "mean_difference": 0.0633, "mean_absolute_difference_as_percent_of_the_mean_size": 2.6, "mean_absolute_difference_in_changes_between_members_as_percent_of_their_mean_size": 6.8}, "RPBE against rev-vdW-DF2": {"on_each_member's_sign": {"agree": 3, "disagree": 0}, "on_each_pair's_order": {"agree": 1, "disagree": 1, "too_close_to_tell": 1}, "mean_difference": 0.78, "mean_absolute_difference_as_percent_of_the_mean_size": 40.4, "mean_absolute_difference_in_changes_between_members_as_percent_of_their_mean_size": 171.8}}}, {"quantity": "the barrier, as the rise from the reactants to the highest of them, the top and the products, in eV", "methods_and_checks": ["Plane-wave PAW DFT. rev-vdW-DF2 made the structures and vibrations, from starts that learned potentials proposed, and r²SCAN+rVV10, optB88-vdW and RPBE are single points on those structures. optB88-vdW is close kin to rev-vdW-DF2, so their agreement shows little, and RPBE has no dispersion, so it binds large fragments too weakly. A star marks what is adsorbed. Each fragment is alone in its cell on a clean face, where a film that grows is crowded and rough. Energies are electronic, with no zero-point energy unless they say so. Against 15 barriers of small molecules on Ru, Rh, Ir and NiAl, derived from measurements (three are those of functionals that match molecular beams, one of them RPBE), the mean absolute error was 0.41 eV (46% of the mean size) in rev-vdW-DF2, 0.50 (55%) in r²SCAN+rVV10, 0.35 (39%) in optB88-vdW and 0.16 (18%) in RPBE. On average rev-vdW-DF2 put the 7 from the gas 0.56 eV (77%) too low, the 5 splittings on the surface 0.29 eV (31%) too low and the 3 recombinations 0.28 eV (22%) too high. In rev-vdW-DF2, 29 differences between them of over 0.2 eV (0.87 on average) were 58% off, and 86% had the right sign. So rev-vdW-DF2 missed our pass mark (0.2 eV and 25%, with differences under 50% off and 85% right in sign). RPBE met it. Trends between faces are barely tested. No measured case had a halogen, a precursor or a large ligand, or was on Mo or a silicide. In all 26 whole reactions that were checked against tabulated enthalpies (of metal halides, carbonyls and RuO₄), all four methods put the way from the gaseous precursor to the film too far uphill, by a mean 1.6 to 1.9 eV a molecule (47% to 57% of the mean size). Their spread doesn't show this error, and how it's shared among the steps is unknown."], "members": [{"member": "Rh(100)", "note": "Rh(MeCp)(chd)* is taken as it lands from the gas, with no full bond from its Rh to the slab. A form with one may be much lower, and may be the one in which it lands on another face. The minimum just before the top, with the reactants side by side, lies 1.35 eV below them apart, so the barrier from there is that much higher.", "rev-vdW-DF2": 0.0, "r²SCAN+rVV10": 0.0, "optB88-vdW": 0.0, "RPBE": 0.11}, {"member": "Rh(111)", "note": "Rh(MeCp)(chd)* is taken as it lands from the gas, with no full bond from its Rh to the slab. A form with one may be much lower, and may be the one in which it lands on another face. Rh(cyclo[CH2CHCHCHCHCH])(MeCp)* has a ring that lies on the slab, and holds its Rh by only one carbon, so it's well on the way to splitting.", "rev-vdW-DF2": 1.22, "r²SCAN+rVV10": 1.33, "optB88-vdW": 1.18, "RPBE": 1.22}, {"member": "Rh(211)", "note": "Rh(MeCp)(chd)* has a ring that lies on the slab, and holds its Rh by only one carbon, so it's well on the way to splitting. Rh(cyclo[CH2CHCHCHCHCH])(MeCp)* is 0.49 eV higher in rev-vdW-DF2 in the lowest pose found with no bond past the usual limit. Rh(cyclo[CH2CHCHCHCHCH])(MeCp)* has a ring that lies on the slab, and holds its Rh by only one carbon, so it's well on the way to splitting.", "rev-vdW-DF2": 1.35, "r²SCAN+rVV10": 1.55, "optB88-vdW": 1.25, "RPBE": 0.77}], "agreement": {"margin": 0.05, "all methods but RPBE": {"on_each_member's_sign": {"agree": 2, "disagree": 0, "too_close_to_tell": 1}, "on_each_pair's_order": {"agree": 3, "disagree": 0}}, "all methods": {"on_each_member's_sign": {"agree": 2, "disagree": 0, "too_close_to_tell": 1}, "on_each_pair's_order": {"agree": 2, "disagree": 1}}, "r²SCAN+rVV10 against rev-vdW-DF2": {"on_each_member's_sign": {"agree": 2, "disagree": 0, "too_close_to_tell": 1}, "on_each_pair's_order": {"agree": 3, "disagree": 0}, "mean_difference": 0.103, "mean_absolute_difference_as_percent_of_the_mean_size": 12.1, "mean_absolute_difference_in_changes_between_members_as_percent_of_their_mean_size": 14.8}, "optB88-vdW against rev-vdW-DF2": {"on_each_member's_sign": {"agree": 2, "disagree": 0, "too_close_to_tell": 1}, "on_each_pair's_order": {"agree": 3, "disagree": 0}, "mean_difference": -0.0467, "mean_absolute_difference_as_percent_of_the_mean_size": 5.4, "mean_absolute_difference_in_changes_between_members_as_percent_of_their_mean_size": 7.4}, "RPBE against rev-vdW-DF2": {"on_each_member's_sign": {"agree": 2, "disagree": 0, "too_close_to_tell": 1}, "on_each_pair's_order": {"agree": 2, "disagree": 1}, "mean_difference": -0.157, "mean_absolute_difference_as_percent_of_the_mean_size": 26.8, "mean_absolute_difference_in_changes_between_members_as_percent_of_their_mean_size": 51.1}}}]}